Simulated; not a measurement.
{"formula": "OsB2", "space_group": "Pmmn", "property": "the elastic constants, and the bulk, shear and Young's moduli", "method": {"name": "small strains, starting from the crystal as relaxed in RPBE", "program": "our DFT code", "run_in": "RPBE", "as_run": ["Our DFT code strained the relaxed crystal, in RPBE."], "in_general": "The cell is strained slightly along each independent direction, its atoms are relaxed, and the elastic constants are read from the stresses, in the ground state's own method and magnetic order. The moduli are Hill's means for a dense polycrystal at 0 K. They say how a perfect crystal gives at first, and nothing of when it yields or breaks. Our DFT code, VASP or ABINIT gives the forces and stresses, and our own scripts fit the constants to them. Outside our DFT code they also relax the atoms, and they correct VASP's stress for its cutoff."}, "notes": ["Our DFT code strained the relaxed crystal, in RPBE."], "values": {"bulk_modulus_in_GPa": 302, "shear_modulus_in_GPa": 164, "Young's_modulus_in_GPa": 416}, "structure": {"origin_choice": 2, "cell": {"a": 2.899, "b": 4.716, "c": 4.105}, "sites": [["Os", "2a", 0.25, 0.25, 0.1554], ["B", "4e", 0.25, 0.0558, 0.6381]], "relaxed_in": "RPBE", "starting_structure": "a measured one from the Crystallography Open Database"}, "notes_on_the_results": {"notes": ["Elastic constants in GPa (atoms relaxed under strains of about 2%, x along a and y in the plane of a and b): C₁₁ = 520, C₁₂ = 171, C₁₃ = 121, C₂₂ = 551, C₂₃ = 176, C₃₃ = 730, C₄₄ = 185, C₅₅ = 75.5, C₆₆ = 187.", "A polycrystal, by Hill's mean: bulk modulus 302 GPa, shear modulus 164 GPa, Young's modulus 416 GPa, Poisson's ratio 0.27."]}, "run_times": {"this_calculation": ["Our DFT code, RPBE relaxation in a fixed cell for the elastic constants, 6 runs (6 atoms, 5,474 k-points): from 19 s (4 steps) to 51 s (5 steps) on 16 vCPUs (AMD EPYC), summing to 2.7 min."]}}